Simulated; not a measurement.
{"film": "amorphous In–Ga oxide (In:Ga = 1:5)", "defect": "one H in an oxygen vacancy", "method": "Plane-wave PAW DFT in VASP 6.6.1, with the potentials In_d, Ga_d_GW, Zn, O and H, at 450 eV, in a periodic amorphous cell of about 72 metal atoms, made self-consistent at the one k-point (¼, ¼, ¼). Each run begins with a rough one in PBEsol, which in a charged cell gives a BRMIX warning, as it starts from neutral atoms. Every run is a single point at a structure that r²SCAN relaxed in our DFT code, in a cell that a learned potential had quenched. A defect's structure is a minimum from a search about one site. It needn't be the lowest there, nor its charge the stable one. The cell has one defect for about 100 O, and a uniform background cancels any charge. Its O are matched to the perfect film's by the least movement, which also names any vacant site, and a distance from the defect is from the nearest of that site and its H. r²SCAN and LAK are meta-GGAs, and HSE06 is a screened hybrid. A shift is a core electron's binding energy, as XPS sees it, less its element's mean in the perfect cell. An initial-state shift has no hole, and is that of the depth of r²SCAN's 1s level, for the metals too. A shift with the hole comes from the cost in total energy of taking an electron from one atom's O 1s, In 3d, Ga 2p or Zn 2p shell and out of the cell, while the valence electrons relax, without spin, and the atoms and the other core electrons are held. That cost less the 1s level's depth is set against its mean over eight O, or two atoms of that metal, drawn at random from the perfect cell, and the difference is added to the initial-state shift. A defect's cell is aligned with the perfect one on the levels of the half of the atoms that lie furthest from the defect. The atoms described are any hydroxyl's O, the nearest metal to any H on metal and, where electrons are trapped, the nearby metal or pair of metals whose spheres gain most s electrons in r²SCAN. Beside an H, those must also match the metals that hold the electrons in our DFT code. If that leaves no O or no metal, the most changed one is added, which is that within 4 Å whose 1s level the defect moves most, up or down. In, Ga and Zn count as bonded to O within 2.65, 2.35 and 2.5 Å, and to H within 2.45, 2.2 and 2.25, and H to O within 1.3.", "film's_making": "The film is modelled by 8 cubic, periodic and stoichiometric cells of 180 atoms, with no surface and no hydrogen of their own. A learned potential cooled each from a melt, at 10 K/ps from 1,900 to 700 K, at no pressure. r²SCAN relaxed the cells to zero pressure, though a cube keeps a shear stress of about 1 GPa, and aged them: it put a vacancy (neutral, and +2) or a proton at each O, or a hydride beside each metal atom, relaxed, undid that and relaxed again, and kept any form that was over 0.04 eV lower with no O–O or metal–metal bond. A wider search can still find lower ones. A sputtered or ALD film isn't made so, and its structure may differ.", "known_errors": "An initial-state shift can have the wrong sign beside a defect: in our first 450 or so defects, r²SCAN's hole added 0.4 to 1.0 eV at a hydroxyl, and took 0.3 to 1.0 eV from a metal with trapped electrons, 0.2 ± 0.1 from a hydride's metal and 0.1 ± 0.2 from an O beside a vacancy. Beside a charged defect that was alone, with no free carriers, the shifts would be roughly 0.2 eV higher for each positive charge and lower for each negative one, which can be 100% of them, and that isn't added. The few drawn atoms leave the zero of the shifts with a hole unsure by about 0.04 eV, or 8% of a shift of 0.5 eV. In five defects' cells, a cutoff of 600 eV or four k-points moved r²SCAN's shifts by at most 0.01 eV, or 2% of their mean size. Between gases, such shifts were within about 5% of those of PySCF with all electrons, though each metal had only two or three gases. No larger cell was tried, and no second code has repeated a film.", "lab_check": "Against hydroxyls' measured O 1s shifts in eight crystalline hydroxides and oxyhydroxides, r²SCAN's were 14% (0.16 eV) off on average, mostly too small, which passes our bar of 25%. LAK's and HSE06's were 12% off. In amorphous InGaZnO₄, ZnGa₂O₄ and ZnAl₂O₄, seven separations of O 1s from a metal's line, less the same in that metal's own oxide, were 92% (0.23 eV) off in r²SCAN, which misses that bar, though the sources themselves scatter by 0.1 to 0.3 eV. The shifts of metal–metal bonds in GaSe and InSe had the right sign and were 33% too small, but are too few for a test. No shift at a vacancy or a hydride was checked.", "series": "XPS shifts: single H atoms in oxygen vacancies in amorphous In–Ga oxide (In:Ga = 1:5)", "cell": {"name": "cell 6, site 101", "atoms_with_no_defect": "In12 Ga60 O108", "side_Å": 13.13, "film's_density_g/cm³": 5.5}, "charge": "−1", "hydrogen_is": "H on metal", "metals_about_the_vacant_site_in_the_perfect_film": "InGa2", "atoms_within_4_Å_of_the_defect_or_described_below,_by_their_numbers_in_this_cell,_xyz_in_Å": "the vacant site: 0.80 -0.02 1.03; H 179: 0.00 0.00 0.00; Ga 24: 0.84 -1.29 0.99; Ga 34: 1.23 0.36 2.75; In 9: 1.27 0.67 -1.19; Ga 71: -1.69 1.18 -0.44; O 108: 2.32 -1.05 -0.21; O 144: -2.06 -0.51 -1.28; O 142: -0.52 -2.45 0.29; O 145: -0.43 1.97 -1.51; O 75: -1.70 1.30 1.45; O 162: 0.68 -0.95 -2.54; Ga 41: -2.21 -1.79 0.07; O 136: 2.96 1.47 2.29; O 91: 1.56 2.60 -0.05; O 132: 1.34 -2.79 2.07; Ga 51: -1.10 -1.40 -2.70; O 121: 0.46 1.59 3.82; O 86: 1.95 -0.84 4.06; Ga 58: 2.57 3.04 1.38; Ga 26: 3.92 -1.70 0.35; O 73: -3.10 -1.16 1.49; O 130: -1.09 -1.66 3.83; Ga 47: 0.16 3.68 -0.84; O 128: 4.09 -1.58 2.17; Ga 22: -0.12 -3.09 3.14; O 137: -3.12 2.33 -0.32; O 87: 2.97 0.81 -2.43", "about_this_form": ["This form is a minimum in r²SCAN, but not in HSE06. Relaxing it in HSE06 in our DFT code led to another structure, with a move of 0.5 Å. All values here, HSE06's included, are at r²SCAN's structure.", "A wider search in r²SCAN has since found a lower form at this site and charge.", "In r²SCAN this form's highest filled level lies over the conduction edge or within 0.3 eV of it, so in a larger cell the band may take its electrons.", "Its H is bonded as at charge +1, and metals nearby trap the two further electrons. Except in Ga-rich films with no In, such forms nearly always lie over their site's form at +1 in HSE06, even with the Fermi level at the conduction edge."], "atoms": [{"line": "O 1s of atom 132", "is": "the most changed O within 4 Å", "neighbours_(and_how_many_O_each_metal_has)": "Ga at 1.83 Å (4 O), Ga at 1.92 Å (3 O), In at 2.14 Å (6 O)", "from_the_defect_Å": 3.02, "in_the_perfect_film": "Ga at 1.81 Å (4 O), Ga at 1.83 Å (4 O), In at 2.15 Å (6 O)", "moved_from_there_Å": 0.05, "initial-state_shift_in_r²SCAN_eV": -0.85, "of_which_the_change_from_the_perfect_film_eV": -0.5, "shift_with_the_hole_eV": {"r²SCAN": -1.05, "LAK": -1.09, "HSE06": -1.1}}, {"line": "Ga 2p of atom 24", "is": "a metal with a share of the trapped electrons", "neighbours": "O at 1.92, 1.92 and 1.92 Å; H at 1.83 Å; nearest metal Ga at 2.45 Å", "from_the_defect_Å": 1.28, "in_the_perfect_film": "O at 1.81, 1.81, 1.84 and 1.86 Å; nearest metal In at 2.94 Å", "moved_from_there_Å": 0.68, "s_electrons_gained_in_r²SCAN": 0.04, "initial-state_shift_in_r²SCAN_eV": -0.76, "of_which_the_change_from_the_perfect_film_eV": -0.27, "shift_with_the_hole_eV": {"r²SCAN": -1.35, "LAK": -1.4, "HSE06": -1.44}}, {"line": "Ga 2p of atom 34", "is": "a metal with a share of the trapped electrons", "neighbours": "O at 1.80, 1.92 and 2.10 Å; nearest metal Ga at 2.45 Å", "from_the_defect_Å": 1.82, "in_the_perfect_film": "O at 1.78, 1.85, 1.87 and 1.95 Å; nearest metal Ga at 3.17 Å", "moved_from_there_Å": 0.22, "s_electrons_gained_in_r²SCAN": 0.17, "initial-state_shift_in_r²SCAN_eV": -1.0, "of_which_the_change_from_the_perfect_film_eV": -0.55, "shift_with_the_hole_eV": {"r²SCAN": -1.51, "LAK": -1.52, "HSE06": -1.6}}], "other_atoms_within_4_Å": {"columns": "the atom (and its neighbours), its distance from the defect in Å, its initial-state shift in r²SCAN, and the change in that from the perfect film, in eV", "rows": ["In 9 (5 O and 1 H, was 6 O) 1.86 -0.49 -0.35", "Ga 71 (4 O and 1 H, was 4 O) 2.11 -0.62 0.11", "O 108 (InGa2) 2.22 -0.68 -0.29", "O 144 (Ga3) 2.48 0.27 0.00", "O 142 (Ga3) 2.52 -0.89 -0.43", "O 145 (InGa2) 2.52 -0.99 -0.24", "O 75 (Ga3) 2.58 -0.66 0.00", "O 162 (In2Ga) 2.80 -0.59 -0.15", "Ga 41 (4 O) 2.84 -0.39 -0.17", "O 136 (Ga3) 2.91 -0.14 -0.42", "O 91 (InGa2) 2.94 -0.39 -0.06", "Ga 51 (5 O) 3.23 0.01 -0.01", "O 121 (Ga2) 3.24 -1.51 -0.21", "O 86 (In2Ga) 3.35 -0.69 -0.39", "Ga 58 (4 O) 3.55 -0.19 -0.14", "Ga 26 (4 O) 3.61 -0.37 -0.08", "O 73 (InGa2) 3.63 -0.51 -0.05", "O 130 (InGa2) 3.76 -0.02 -0.10", "Ga 47 (5 O) 3.78 -0.50 -0.06", "O 128 (InGa2) 3.82 -0.10 -0.18", "Ga 22 (4 O) 3.84 -0.25 -0.13", "O 137 (Ga2) 3.91 -1.38 0.11", "O 87 (InGa2) 3.92 0.28 -0.03"]}, "initial-state_shifts_in_r²SCAN_of_the_cell's_107_O": {"mean_change_from_the_perfect_film_of_the_16_within_4_Å_eV": -0.18, "greatest_eV": {"here": 0.77, "at_the_same_sites_in_the_perfect_film": 0.89}, "number_over_+0.8_eV": {"here": 0, "at_the_same_sites_in_the_perfect_film": 1}}, "rough_addition_to_the_shifts_beside_the_defect_if_it_were_alone,_with_no_background_or_free_carriers,_as_a_point_charge_in_the_film's_calculated_static_permittivity_eV": -0.22, "mean_seconds_for_one_hole_on_16_vCPUs,_with_the_last_two_starting_from_r²SCAN's_orbitals": {"the start in PBEsol": 320, "r²SCAN": 434, "LAK": 514, "HSE06": 2792}, "run_times": ["r²SCAN ground state, with core levels and field gradients, in VASP, 2 runs (180 atoms): 748 to 977 s each on 16 vCPUs (AMD EPYC, Intel Xeon).", "single points with a core hole in r²SCAN, then LAK, then HSE06, in VASP, 3 runs (180 atoms): 3,043 to 5,713 s each on 16 vCPUs (AMD EPYC, Intel Xeon).", "LAK ground state, with core levels and field gradients, in VASP (180 atoms): 897 s on 16 vCPUs (AMD EPYC).", "HSE06 ground state, with core levels and field gradients, in VASP (180 atoms): 4,102 s on 16 vCPUs (Intel Xeon)."]}